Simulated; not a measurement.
{"formula": "BiPtF7", "space_group": "P2_1/c", "property": "effective masses", "method": {"name": "r²SCAN without spin–orbit coupling or phonons, as the bare bands' conductivity masses, averaged over each edge's carriers at 300 K", "program": "The DFT code and BoltzTraP2 26.3.1"}, "notes": ["A carrier's mass is the harmonic mean over directions.", "The distance to the next band is the least at one k-point, among the states within 0.1 eV of the edge.", "Spin–orbit coupling on its heavy atoms can change the masses markedly.", "Spin–orbit coupling splits a degenerate valence top, and can make the holes' density-of-states mass lighter.", "Coordinates of k are in the reciprocal axes of the conventional cell.", "The remaining notes are on the crystal's structure and ground state.", "Without spin–orbit coupling, the gap in r²SCAN of a compound of Pb, Bi or Po can be far wider than the real one, as it is in PbTe and Bi₂Te₃.", "With spin–orbit coupling a gap in r²SCAN is usually too narrow, so it needn't be nearer the real one than the gap without."], "caution": "Some of these results are doubtful; see the notes after them.", "structure": {"cell": {"a": 9.082, "b": 5.483, "c": 12.167, "beta": 118.34}, "sites": [["Bi", "4e", 0.1864, 0.2359, 0.262], ["Pt", "4e", 0.269, 0.7417, 0.0395], ["F", "4e", 0.0247, 0.7482, 0.9482], ["F", "4e", 0.0312, 0.6039, 0.7293], ["F", "4e", 0.2542, 0.5689, 0.1733], ["F", "4e", 0.2755, 0.0415, 0.1258], ["F", "4e", 0.2686, 0.0664, 0.4591], ["F", "4e", 0.2902, 0.5791, 0.4099], ["F", "4e", 0.4899, 0.2241, 0.3661]], "relaxed_in": "r²SCAN", "starting_structure": "a guess, made by putting other elements into another crystal's structure, and relaxing or resizing it with learned potentials"}, "values": {"electron_mass_mₑ": 1.8, "electron_masses_by_direction_mₑ": {"at 18° from the normal to the bc plane": 1.0, "at 18° from c": 2.3, "along b": 4.4}, "electron_density_of_states_mass_mₑ": 2.5, "effective_density_of_conduction_states_at_300_K_per_cm3": 1e+20, "conduction_bottom_at": "Γ", "distance_to_the_next_conduction_band_eV": 0.0, "hole_mass_mₑ": 10, "hole_masses_by_direction_mₑ": {"along b": 7.1, "at 13° from the normal to the ab plane": 11, "at 13° from a": 18}, "hole_density_of_states_mass_mₑ": 14, "effective_density_of_valence_states_at_300_K_per_cm3": 1.3e+21, "valence_top_at": "zone-boundary point k = (0.5, 0.5, −0.5)", "distance_to_the_next_valence_band_eV": 0.0}, "ground_state": {"method": "r²SCAN", "program": "dft", "energy_above_hull_meV_per_atom": 0, "magnetic_order": "none"}, "notes_on_the_results": {"notes": ["Two bands meet at the valence top, to within 5 meV.", "HSE06 puts the valence top at zone-boundary point k = (0, 0.5, 0), so the holes' masses may differ from these.", "The remaining notes are on the crystal's structure and ground state.", "The ground state's band edges weren't searched for again with spin–orbit coupling, so its gap with that may be too wide."], "on_the_method": {"known_error": "We have no test on bands as narrow as its holes', whose masses depend strongly on the functional, and whose real carriers often hop as small polarons."}}, "run_times": {"this_property": ["r²SCAN single point with band energies, 7 runs (36 atoms, 24 k-points): from 10 s (bands at 7 k-points) to 82 s (bands at 320 k-points) on 16 vCPUs (AMD EPYC), summing to 4.7 min.", "BoltzTraP2, band interpolation and Boltzmann transport (36 atoms, 18 bands, 493 irreducible k-points): 15 s on 4 vCPUs (AMD EPYC).", "Together these used 77 vCPU-minutes."]}}